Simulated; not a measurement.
{"formula": "Rb3AuS2", "space_group": "R-3c", "property": "orbital make-up of the electronic states", "method": {"name": "r²SCAN+rVV10, with Löwdin's projections of the states", "program": "our DFT code", "known_error": "In our tests on 61 crystals, our DFT code and VASP agreed within 0.05 eV on a centre and 1 point on a share nine times in ten, but another choice of orbitals often changes a share by 10 to 60% of itself, and typically moves a centre by 0.1 eV, or by 0.3 for an early metal's d and 0.7 for a metal's p."}, "notes": ["Our DFT code projects the states on free atoms' orbitals, made orthogonal by Löwdin's method, and our own script averages over energy, so counts and shares are approximate.", "A shell's centre is the mean energy of the middle 80% of its filled states, over all its element's atoms, and its marks are the means around their 10% and 90% points. Its count includes its share of the bonds, so a formally empty shell has one too.", "Energies are from the valence-band top, and states are counted down to −12 eV, or −17 for Rb 4p and S 3p. A shell may have gaps between its marks, so its centre is a mean and needn't be a level. Weight in a distant band can pull a mark far out, and the centre too.", "The shares of the highest filled and the lowest empty state are means over any states that are degenerate with them. Those within 0.3 eV can differ, since a flatter band nearby can outweigh that state.", "These states are calculated without spin–orbit coupling, which would split Au 5d and Rb 4p.", "The remaining notes are on the crystal's structure and ground state.", "The gap in r²SCAN+rVV10 is typically 20 to 30% too narrow, by our tests."], "caution": "Some of these results are doubtful; see the notes after them.", "structure": {"cell": {"a": 8.958, "c": 17.973}, "sites": [["Rb", "18e", 0.2836, 0, 0.25], ["Au", "6b", 0, 0, 0], ["S", "12c", 0, 0, 0.1288]], "relaxed_in": "r²SCAN+rVV10", "starting_structure": "a calculated one from the Open Quantum Materials Database"}, "values": {"filled_shells": {"Rb 4p": {"electrons_per_atom": 6.0, "centre_eV": -10.73, "lower_mark_eV": -11.1, "upper_mark_eV": -10.4}, "Au 5d": {"electrons_per_atom": 9.6, "centre_eV": -3.14, "lower_mark_eV": -4.1, "upper_mark_eV": -1.7}, "S 3p": {"electrons_per_atom": 5.2, "centre_eV": -1.26, "lower_mark_eV": -3.9, "upper_mark_eV": -0.1}}, "shares_within_0.3_eV_of_the_valence_band_top_percent": {"S 3p": 76, "Au 5d": 18, "the rest": 6}, "shares_within_0.3_eV_of_the_conduction_band_bottom_percent": {"S 3p": 12, "Au 5d": 9, "the rest": 79}, "shares_of_the_highest_filled_state_percent": {"S 3p": 78, "Au 5d": 17, "the rest": 5}, "shares_of_the_lowest_empty_state_percent": {"Au 5d": 11, "S 3p": 10, "the rest": 79}}, "ground_state": {"method": "r²SCAN+rVV10", "program": "our DFT code", "energy_above_hull_meV_per_atom": 0, "magnetic_order": "none"}, "notes_on_the_results": {"notes": ["The highest energy at which Rb 4p holds most of the states is −10.12 eV, and the next band begins 5.50 eV above that.", "The rest of the states lies in shells that aren't named, such as most elements' outer s, or in no orbital, as between the atoms. At the conduction-band bottom it is so large that the named shells are a poor description. Most metals' empty p shells aren't projected on, so their neighbours' counts and shares take in part of that weight."]}, "run_times": {"this_property": ["Our DFT code, r²SCAN+rVV10 single point with density of states (12 atoms, 4×4×4 k-mesh, 8×8×8 k-mesh for the density of states): 38 s on 16 vCPUs (Intel Xeon)."]}}